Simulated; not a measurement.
{"formula": "Ba2NiRhZn6", "space_group": "R-3m", "property": "plasma frequency and Fermi velocity", "method": {"name": "r²SCAN", "program": "The DFT code and BoltzTraP2 26.3.1", "known_error": "In our tests on 28 metals, its plasma frequencies missed the measured ones by 13% in the median and were mostly too high, most of all in the magnets Fe and FeSn, at 1.7 and 2.6 times the measured."}, "notes": ["BoltzTraP2 interpolated the bands from 2001 irreducible k-points. The sums over the Fermi surface are at 300 K, without spin–orbit coupling. The plasma frequency is Drude's, unscreened. All electrons are taken to have one mean free path λ, which isn't calculated. Correlations that make electrons heavier are left out."], "structure": {"cell": {"a": 6.634, "c": 16.829}, "sites": [["Ba", "6c", 0, 0, 0.2847], ["Ni", "3a", 0, 0, 0], ["Rh", "3b", 0, 0, 0.5], ["Zn", "18h", 0.1406, 0.8594, 0.1032]], "relaxed_in": "r²SCAN", "starting_structure": "a calculated one from the Alexandria database"}, "values": {"plasma_frequency_eV": 2.61, "rms_fermi_velocity_1e5_m_per_s": 3.91, "resistivity_times_mean_free_path_1e-16_ohm_m2": 30.2, "lowest_plasma_frequency_eV": 2.22, "highest_plasma_frequency_eV": 3.25, "resistivity_times_mean_free_path_along_best_axis_1e-16_ohm_m2": 20.7, "resistivity_times_mean_free_path_along_worst_axis_1e-16_ohm_m2": 39.1}, "ground_state": {"method": "r²SCAN", "program": "dft", "energy_above_hull_meV_per_atom": 2, "magnetic_order": "none"}, "notes_on_the_results": {"notes": ["The plasma frequency is 2.22 eV in the ab plane and 3.25 along c, with a root mean square of 2.61. On their own k-mesh, these sums have 0.37 states per eV and atom at the Fermi level.", "The resistivity times λ is 39.1 × 10⁻¹⁶ Ω m² in the ab plane and 20.7 along c, with a harmonic mean of 30.2.", "The remaining notes are on the crystal's structure and ground state.", "The crystal's relaxation began in space group C2/m with 10 atoms in the primitive cell, and ended within 0.03 Å of the higher symmetry of space group R-3m."]}, "run_times": {"this_property": ["r²SCAN single point with band energies, 8 runs (10 atoms, 6×6×6 k-mesh): from 14 s (bands at 100 k-points) to 36 s (bands at 1,001 k-points) on 16 vCPUs (AMD EPYC), summing to 3.5 min.", "BoltzTraP2, band interpolation and Boltzmann transport, 4 runs (10 atoms, 6 bands): from 4 s (282 irreducible k-points) to 23 s (2,001 irreducible k-points) on 4 vCPUs (AMD EPYC), summing to 38 s.", "Together these used 58 vCPU-minutes."]}}